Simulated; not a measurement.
{"formula": "AgH2F3", "space_group": "C2/c", "property": "Bader charges", "method": {"name": "r²SCAN, with Bader's analysis of the density", "program": "our DFT code", "known_error": "In our tests on over 100 crystals, our DFT code's and VASP's mean charges of an element differed by 0.01 e in the median, and by about 0.3 e at most, in perchlorates, where our DFT code's match a calculation with all the electrons."}, "notes": ["A Bader charge is not an oxidation state: in a salt it's usually smaller, and in an alloy it also counts how the atoms share the space.", "Our own script averages the atoms' charges, and gives any maximum of the density on a bond between two like atoms of a non-metal or metalloid to those atoms.", "The remaining notes are on the crystal's structure and ground state.", "r²SCAN puts Cu's and Ag's filled d levels too high, so such a compound's gap is typically 1 to 2 eV too narrow, and can close."], "caution": "The crystal's structure or ground state is in some doubt; see the notes after the results.", "values": {"mean_charges_e": {"Ag": 0.82, "H": 0.74, "F": -0.77}, "mean_basin_volumes_Å3": {"Ag": 18.0, "H": 0.9, "F": 13.8}}, "structure": {"cell": {"a": 8.124, "b": 5.991, "c": 5.574, "beta": 115.6}, "sites": [["Ag", "4e", 0, 0.1251, 0.25], ["H", "8f", 0.1335, 0.423, 0.8011], ["F", "4e", 0, 0.7198, 0.25], ["F", "8f", 0.2202, 0.4473, 0.3233]], "relaxed_in": "r²SCAN", "starting_structure": "a calculated one from the Alexandria database"}, "ground_state": {"method": "r²SCAN", "program": "our DFT code", "energy_above_hull_meV_per_atom": 15, "magnetic_order": "none"}, "notes_on_the_results": {"notes": ["The remaining notes are on the crystal's structure and ground state.", "The crystal's relaxation moved far from the starting structure."]}, "run_times": {"this_property": ["Our DFT code, r²SCAN single point with Bader charges (12 atoms, 320 k-points): 16 s on 4 vCPUs (Intel Xeon)."]}}